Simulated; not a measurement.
{"formula": "Rb2ZnPdF6", "space_group": "Fm-3m", "property": "band gap", "method": {"name": "HSE06, without phonons or spin–orbit coupling", "program": "dft", "known_error": "In our one test on a magnet of a 4d or 5d metal HSE06's gap was about 2 eV wider than the measured one, and in 44 magnetic insulators of 3d metals it missed by 0.7 eV on average."}, "notes": ["Whether the gap is direct is judged in the zone of the magnetic cell, which is twice as large as the crystal's primitive cell and folds its bands.", "Excitations within a partly filled d shell can absorb light far below this gap.", "The remaining notes are on the crystal's structure and ground state.", "r²SCAN can choose the wrong magnetic order, or give one to a crystal that really has none."], "structure": {"cell": {"a": 8.419}, "sites": [["Rb", "8c", 0.25, 0.25, 0.25], ["Zn", "4a", 0, 0, 0], ["Pd", "4b", 0.5, 0.5, 0.5], ["F", "24e", 0.2408, 0, 0]], "relaxed_in": "r²SCAN", "starting_structure": "a calculated one from the Alexandria database"}, "values": {"band_gap_eV": 3.29, "gap_type": "indirect", "least_direct_gap_eV": 3.48}, "ground_state": {"method": "r²SCAN", "program": "dft", "energy_above_hull_meV_per_atom": 13, "band_gap_eV": 1.57, "magnetic_order": "antiferromagnetic"}, "run_times": {"this_property": ["HSE06 single point with band energies (20 atoms, 32 k-points, bands at 1 k-point, spin-polarised): 39 s on 16 vCPUs (Intel Xeon)."]}}